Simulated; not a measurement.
{"material": "amorphous Dy₀.₆Al₀.₄O₁.₅ on monolayer WS₂", "family": "amorphous insulators on monolayer channels", "design": {"channel": "WS2", "host": "Dy", "guest": "Al", "share": 0.4, "nitrogen": 0}, "what": "one cell of amorphous Dy₀.₆Al₀.₄O₁.₅", "formula": "Al17Dy25O63", "method": "Quenched from the melt with the learned potential PET-MAD, which also gave the vibrations, and relaxed with its cell in r²SCAN (our DFT code). The gap with vibrations is from one snapshot, so its difference from the gap at rest is noisy. A gap is at Γ. It passes over one filled level for every 20 anions, and up to as many empty ones that are spread over fewer than ten atoms. The optical permittivity is from r²SCAN in VASP.", "check_against_measurements": {"summary": "This method failed its check, against 20 barriers for holes by photoemission on MoS₂ and WS₂ of one or more layers. A change of insulator was 1.31 eV off (root mean square), where 0.5 was allowed and predicting no change gives 1.28. The values were 1.0 eV off, and the worst, one each of TiO₂ and ZnO, 2.5 eV. Three changes of channel on silica were 0.95 eV off, against 0.57. Six conduction edges by internal photoemission were from 0.4 eV too low to 1.4 eV too high. These figures are from before hydrogen was tethered to the anions in the melt. The channel's gap, which the barrier for electrons subtracts, is unchecked, as are the density, the permittivity and the bonds.", "properties": {}}, "known_limit": "Where our DFT code holds a lanthanide's 4f shell in the core, it uses pslibrary's PAW files with an added f projector. That projector was set by agreement with VASP, so a repeat in VASP isn't wholly independent.", "caveats": ["The learned potential treated Dy as Y. DFT has Dy with its 4f shell in the core, so the edges leave out any 4f levels.", "By our own rule, a cell is partly crystallised if its cations' strongest Bragg peak is over half a perfect crystal's. Glassy ones have 0.15 to 0.4 of it, and some lie between.", "The hybrid's gaps of these glasses can miss those of real films by about 2 eV either way. Silica's is 9.9 eV against a measured 8.9 (Afanas'ev and Stesmans, 2000)."], "quench_ps": 13.8, "partly_crystallised": false, "density_g_cm3": 6.612, "optical_permittivity_zz": 3.439, "gap_ev": {"r2scan": 4.135, "hse06": 5.13, "dielectric_dependent_pbe0": 6.241, "dielectric_dependent_pbe0_with_vibrations": 6.023}, "cations": {"Al": {"anions_around": 4.176, "median_bond_angstrom": 1.775}, "Dy": {"anions_around": 6.84, "median_bond_angstrom": 2.33}}, "largest_force_left_ev_angstrom": 0.027, "structure_from_learned_potential": {"lattice_angstrom": [[11.264, 0.0, 0.0], [0.0, 11.264, 0.0], [0.0, 0.0, 11.264]], "sites_fractional": [["O", 0.1465, 0.1633, 0.5712], ["Al", 0.2957, 0.7216, 0.225], ["Dy", 0.2603, 0.6362, 0.6731], ["Dy", 0.6861, 0.6553, 0.2053], ["Al", 0.9508, 0.6249, 0.7246], ["Al", 0.2016, 0.1038, 0.7109], ["O", 0.2014, 0.183, 0.0437], ["O", 0.7922, 0.3036, 0.0269], ["O", 0.3432, 0.7803, 0.835], ["O", 0.7272, 0.5174, 0.5349], ["O", 0.1426, 0.217, 0.8073], ["O", 0.9759, 0.0681, 0.9725], ["Dy", 0.5698, 0.1776, 0.2341], ["Dy", 0.6299, 0.5876, 0.7047], ["O", 0.1018, 0.9764, 0.7175], ["Dy", 0.9795, 0.0345, 0.5683], ["Al", 0.4816, 0.0581, 0.4549], ["Dy", 0.1228, 0.3616, 0.6307], ["Al", 0.9277, 0.905, 0.0187], ["Al", 0.275, 0.0762, 0.1332], ["O", 0.2989, 0.7185, 0.0673], ["O", 0.1772, 0.5281, 0.5442], ["O", 0.4646, 0.5659, 0.5631], ["O", 0.3075, 0.793, 0.5687], ["O", 0.6914, 0.692, 0.8995], ["Al", 0.0781, 0.1809, 0.9452], ["Dy", 0.3442, 0.392, 0.8567], ["O", 0.5608, 0.9994, 0.3329], ["O", 0.555, 0.0017, 0.576], ["Dy", 0.427, 0.4443, 0.2047], ["O", 0.3762, 0.1707, 0.2062], ["O", 0.1235, 0.8157, 0.9405], ["Dy", 0.2624, 0.1992, 0.3725], ["O", 0.9164, 0.8586, 0.8601], ["O", 0.0349, 0.9336, 0.4131], ["Dy", 0.1362, 0.6017, 0.9915], ["O", 0.8601, 0.1902, 0.5395], ["Dy", 0.8045, 0.3667, 0.6309], ["Dy", 0.6936, 0.1174, 0.6375], ["O", 0.8187, 0.6936, 0.6745], ["O", 0.2011, 0.5248, 0.8289], ["O", 0.5858, 0.8226, 0.1536], ["O", 0.4845, 0.5345, 0.8407], ["Dy", 0.4727, 0.0904, 0.9054], ["Dy", 0.7286, 0.8636, 0.802], ["O", 0.0741, 0.7213, 0.7068], ["O", 0.8086, 0.9484, 0.6178], ["O", 0.7325, 0.4539, 0.8041], ["O", 0.9889, 0.917, 0.1661], ["Dy", 0.4269, 0.8891, 0.6795], ["Dy", 0.9005, 0.3994, 0.8828], ["O", 0.3204, 0.347, 0.6705], ["O", 0.3278, 0.3855, 0.3829], ["O", 0.016, 0.3649, 0.4552], ["Dy", 0.9641, 0.7353, 0.2506], ["Al", 0.0586, 0.848, 0.7988], ["O", 0.3629, 0.8513, 0.2753], ["Al", 0.6271, 0.9302, 0.0494], ["Dy", 0.7888, 0.1346, 0.9414], ["O", 0.5836, 0.514, 0.3415], ["O", 0.8012, 0.7761, 0.3422], ["O", 0.9528, 0.1459, 0.3093], ["Dy", 0.7325, 0.7956, 0.5169], ["O", 0.6235, 0.2961, 0.6214], ["O", 0.7864, 0.5285, 0.055], ["O", 0.7738, 0.9456, 0.0084], ["O", 0.787, 0.3308, 0.3458], ["O", 0.576, 0.3451, 0.1564], ["O", 0.0388, 0.3309, 0.0108], ["O", 0.9512, 0.6013, 0.8873], ["Al", 0.1703, 0.3282, 0.1028], ["Dy", 0.8951, 0.409, 0.1717], ["Al", 0.5168, 0.8599, 0.2897], ["Dy", 0.4928, 0.6968, 0.9517], ["O", 0.5471, 0.8883, 0.9206], ["O", 0.5946, 0.0803, 0.0688], ["O", 0.0448, 0.5476, 0.1633], ["O", 0.8271, 0.5507, 0.2911], ["O", 0.6547, 0.0638, 0.8141], ["O", 0.1593, 0.7193, 0.3027], ["O", 0.1834, 0.0427, 0.2568], ["O", 0.856, 0.236, 0.7848], ["O", 0.3674, 0.6084, 0.3056], ["Al", 0.8265, 0.6523, 0.9676], ["Al", 0.4836, 0.6159, 0.4169], ["Al", 0.9133, 0.2563, 0.4064], ["Dy", 0.1583, 0.4934, 0.3578], ["O", 0.8747, 0.7488, 0.0774], ["O", 0.3438, 0.0552, 0.7557], ["O", 0.4855, 0.2089, 0.421], ["O", 0.3242, 0.9774, 0.0231], ["O", 0.2753, 0.4359, 0.0594], ["O", 0.5932, 0.779, 0.6764], ["Al", 0.2738, 0.8432, 0.9632], ["Al", 0.0285, 0.0179, 0.2753], ["O", 0.3316, 0.0308, 0.4681], ["O", 0.5365, 0.5729, 0.0933], ["Al", 0.7306, 0.4728, 0.3871], ["Dy", 0.4593, 0.3648, 0.5427], ["Dy", 0.2255, 0.8803, 0.4195], ["Dy", 0.6232, 0.4176, 0.9796], ["O", 0.562, 0.749, 0.3917], ["O", 0.4894, 0.2799, 0.9163], ["O", 0.9654, 0.4672, 0.6996], ["O", 0.1406, 0.3238, 0.2515]]}, "structure_after_r2scan": {"lattice_angstrom": [[11.01, -0.404, 0.339], [-0.404, 11.388, 0.11], [0.339, 0.11, 11.101]], "sites_fractional": [["O", 0.1673, 0.1796, 0.5819], ["Al", 0.2798, 0.7035, 0.244], ["Dy", 0.3194, 0.5941, 0.6902], ["Dy", 0.6861, 0.6699, 0.194], ["Al", 0.9565, 0.6484, 0.6988], ["Al", 0.218, 0.1069, 0.7124], ["O", 0.1842, 0.1986, 0.07], ["O", 0.7865, 0.3087, 0.0068], ["O", 0.3366, 0.7622, 0.8551], ["O", 0.7363, 0.509, 0.5297], ["O", 0.1839, 0.2155, 0.8242], ["O", 0.9752, 0.0729, 0.9682], ["Dy", 0.5687, 0.1758, 0.2273], ["Dy", 0.6432, 0.5822, 0.6992], ["O", 0.1015, 0.9911, 0.7168], ["Dy", 0.9852, 0.0493, 0.5582], ["Al", 0.4622, 0.0251, 0.4509], ["Dy", 0.124, 0.3644, 0.6615], ["Al", 0.9164, 0.9193, 0.0245], ["Al", 0.2817, 0.098, 0.1277], ["O", 0.2863, 0.7331, 0.0864], ["O", 0.1982, 0.5276, 0.5603], ["O", 0.4797, 0.5561, 0.5671], ["O", 0.338, 0.7599, 0.5888], ["O", 0.6909, 0.6976, 0.8944], ["Al", 0.0816, 0.1911, 0.9507], ["Dy", 0.3264, 0.3766, 0.8806], ["O", 0.5401, 0.9894, 0.3142], ["O", 0.559, 0.965, 0.5494], ["Dy", 0.4239, 0.4205, 0.2106], ["O", 0.3802, 0.1987, 0.202], ["O", 0.1273, 0.831, 0.935], ["Dy", 0.2576, 0.1657, 0.3944], ["O", 0.9123, 0.8554, 0.8668], ["O", 0.0365, 0.9135, 0.4241], ["Dy", 0.1406, 0.6252, 0.9708], ["O", 0.8557, 0.1887, 0.5225], ["Dy", 0.8245, 0.3663, 0.6188], ["Dy", 0.6798, 0.1136, 0.5984], ["O", 0.8194, 0.7062, 0.6569], ["O", 0.1783, 0.4984, 0.8313], ["O", 0.5639, 0.8198, 0.1378], ["O", 0.468, 0.5384, 0.8393], ["Dy", 0.4839, 0.1044, 0.8885], ["Dy", 0.7302, 0.8733, 0.7937], ["O", 0.0776, 0.7578, 0.6734], ["O", 0.8063, 0.9569, 0.6112], ["O", 0.7359, 0.446, 0.7954], ["O", 0.9882, 0.9241, 0.1691], ["Dy", 0.4333, 0.8762, 0.698], ["Dy", 0.9144, 0.4333, 0.8758], ["O", 0.3326, 0.3728, 0.6836], ["O", 0.3079, 0.3577, 0.3858], ["O", 0.0175, 0.3654, 0.4905], ["Dy", 0.9618, 0.7296, 0.2454], ["Al", 0.0604, 0.8576, 0.7951], ["O", 0.3446, 0.8238, 0.3135], ["Al", 0.6117, 0.9392, 0.0396], ["Dy", 0.806, 0.151, 0.9138], ["O", 0.5642, 0.4809, 0.3611], ["O", 0.7989, 0.7809, 0.3345], ["O", 0.0196, 0.1346, 0.3611], ["Dy", 0.7232, 0.8088, 0.5103], ["O", 0.6248, 0.2898, 0.6141], ["O", 0.793, 0.539, 0.0287], ["O", 0.7653, 0.9612, 0.9996], ["O", 0.8047, 0.3338, 0.3426], ["O", 0.6005, 0.3514, 0.1671], ["O", 0.0318, 0.3319, 0.0048], ["O", 0.9619, 0.6336, 0.8653], ["Al", 0.1377, 0.3402, 0.1196], ["Dy", 0.8782, 0.4198, 0.1574], ["Al", 0.5003, 0.8443, 0.2851], ["Dy", 0.4929, 0.6932, 0.9569], ["O", 0.541, 0.8958, 0.9055], ["O", 0.5836, 0.0856, 0.059], ["O", 0.0256, 0.5719, 0.1225], ["O", 0.8116, 0.5577, 0.2775], ["O", 0.6682, 0.0813, 0.791], ["O", 0.1382, 0.6831, 0.3304], ["O", 0.2049, 0.032, 0.2538], ["O", 0.9243, 0.2659, 0.7737], ["O", 0.3559, 0.5864, 0.3112], ["Al", 0.8346, 0.6779, 0.9531], ["Al", 0.4775, 0.6005, 0.4155], ["Al", 0.9449, 0.2685, 0.3894], ["Dy", 0.1595, 0.4833, 0.3854], ["O", 0.8518, 0.7625, 0.0823], ["O", 0.3616, 0.0566, 0.7423], ["O", 0.4743, 0.1797, 0.4327], ["O", 0.3265, 0.9989, 0.015], ["O", 0.2658, 0.4369, 0.0854], ["O", 0.5921, 0.7702, 0.6838], ["Al", 0.2777, 0.8539, 0.9758], ["Al", 0.0498, 0.0007, 0.288], ["O", 0.3077, 0.9951, 0.4879], ["O", 0.5334, 0.5663, 0.0965], ["Al", 0.7245, 0.4643, 0.3828], ["Dy", 0.4661, 0.3538, 0.5378], ["Dy", 0.2003, 0.8215, 0.4803], ["Dy", 0.6267, 0.4226, 0.9775], ["O", 0.5624, 0.7315, 0.3701], ["O", 0.4795, 0.2852, 0.9308], ["O", 0.9665, 0.4966, 0.6834], ["O", 0.0469, 0.3494, 0.2541]]}, "run_times": ["r²SCAN and HSE06 on the channel in our DFT code, 2 runs (3 to 12 atoms): 22 to 28 s each on 16 vCPUs (AMD EPYC, Intel Xeon).", "melt, quench and vibrations of the glass with PET-MAD, 6 runs (105 atoms): 849 to 992 s each on 4 vCPUs (Intel Xeon).", "r²SCAN relaxation of the glass in our DFT code, 6 runs (105 atoms): 105 to 225 s each on 16 vCPUs (AMD EPYC).", "levels of the glass in our DFT code, once with HSE06 and twice with dielectric-dependent PBE0, 6 runs (105 atoms): 198 to 584 s each on 16 vCPUs (AMD EPYC, Intel Xeon).", "melt and quench of the film with PET-MAD, 16 runs (132 atoms): 910 to 2,129 s each on 4 vCPUs (AMD EPYC, Intel Xeon).", "relaxation of the sheet on the film with PET-MAD and D3, 16 runs (168 atoms): 279 to 630 s each on 4 vCPUs (AMD EPYC, Intel Xeon).", "r²SCAN+rVV10 relaxation of the stack in our DFT code, 16 runs (168 atoms): 64 to 217 s each on 16 vCPUs (AMD EPYC, Intel Xeon)."]}